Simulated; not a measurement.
{"formula": "BiFeO3", "space_group": "P4mm", "property": "altermagnetism and spin splitting", "method": {"name": "r²SCAN+U (U = 2.5 eV on Fe)", "program": "dft", "known_error": "Its classing of a given order agreed with a second analysis for all 137 antiferromagnets in our tests, so it is as sure as the calculated order and structure."}, "notes": ["In the calculated order, spins are opposed in all of the Fe–Fe pairs at 3.72 Å and in none at 4.79 Å. The real crystal's pattern can be another.", "The values leave out spin–orbit coupling.", "The remaining notes are on the crystal's structure and ground state.", "In our tests on oxides, the gap in r²SCAN with a U missed measured ones by 0.5 eV on average, and was about as often too wide as too narrow.", "With spin–orbit coupling a gap in r²SCAN+U is usually too narrow, so it needn't be nearer the real one than the gap without.", "r²SCAN+U can choose the wrong magnetic order, or give one to a crystal that really has none."], "structure": {"cell": {"a": 3.721, "c": 4.788}, "sites": [["Bi", "1a", 0, 0, 0], ["Fe", "1b", 0.5, 0.5, 0.4299], ["O", "1b", 0.5, 0.5, 0.8123], ["O", "2c", 0.5, 0, 0.2826]], "relaxed_in": "r²SCAN+U (U = 2.5 eV on Fe)", "starting_structure": "a calculated one from the Open Quantum Materials Database"}, "values": {"is_altermagnet": false, "largest_spin_moment_within_a_sphere_μB": 3.73}, "measured": ["Measured on BiFeO3 (R3c): ordered moment 3.8 μB (for Fe, approximate).", "Measured on BiFeO3 (rhombohedrally distorted perovskite, R3c): ordered moment 4.11 μB (single crystal, for Fe)."], "ground_state": {"method": "r²SCAN+U", "program": "dft", "energy_above_hull_meV_per_atom": 19, "magnetic_order": "antiferromagnetic"}, "notes_on_the_results": {"notes": ["It isn't an altermagnet, since a translation takes one spin's atoms to the other's, which makes the two spins' bands the same at every k-point. None of the orders that were searched is one.", "The remaining notes are on the crystal's structure and ground state.", "Another structure of this formula, a measured one (COD 2102909) in space group R3c, lies 15 meV per atom below the crystal."]}}